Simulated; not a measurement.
{"formula": "Y6As2P3Se", "space_group": "C2/m", "property": "electric field gradients and quadrupole couplings", "method": {"name": "r²SCAN", "program": "dft", "known_error": "In our tests on 74 crystals, 83 quadrupole couplings of various elements lay typically 10% from the measured ones, and within 25% four times in five, though small ones can be far off."}, "notes": ["The gradients are for atoms at rest. Vzz is the tensor's principal value of largest size. A coupling is the size of eQVzz/h, for the isotope's tabulated quadrupole moment Q (Stone, IAEA, INDC(NDS)-0833, 2021). A site's number counts its element's sites in the structure's order."], "caution": "Some of these results are doubtful; see the notes after them.", "values": {"sites": {"Y1": {"Vzz_1e21_V_per_m2": 0.25, "asymmetry": 0.12}, "Y2": {"Vzz_1e21_V_per_m2": 3.14, "asymmetry": 0.01}, "Y3": {"Vzz_1e21_V_per_m2": -3.31, "asymmetry": 0.13}, "As": {"Vzz_1e21_V_per_m2": 0.43, "asymmetry": 0.93, "Vzz_axis": "towards a neighbouring Y", "isotope": "75As", "quadrupole_coupling_size_MHz": 3.25, "highest_NQR_line_MHz": 1.84}, "P1": {"Vzz_1e21_V_per_m2": 0.43, "asymmetry": 0.36}, "P2": {"Vzz_1e21_V_per_m2": 0.19, "asymmetry": 0.97}, "Se": {"Vzz_1e21_V_per_m2": -1.4, "asymmetry": 0.0}}}, "structure": {"cell": {"a": 17.704, "b": 4.055, "c": 8.127, "beta": 103.37}, "sites": [["Y", "4i", 0.1658, 0, 0.0865], ["Y", "4i", 0.1708, 0, 0.5814], ["Y", "4i", 0.4986, 0, 0.7614], ["As", "4i", 0.3343, 0, 0.1686], ["P", "2a", 0, 0, 0], ["P", "4i", 0.3347, 0, 0.6662], ["Se", "2c", 0, 0, 0.5]], "relaxed_in": "r²SCAN", "starting_structure": "a calculated one from the Alexandria database"}, "ground_state": {"method": "r²SCAN", "program": "dft", "energy_above_hull_meV_per_atom": 4, "magnetic_order": "none"}, "notes_on_the_results": {"notes": ["At As, a coarser mesh of k-points changes the gradient by 5%.", "By Löwdin's projections, As's p orbital along the axis of Vzz holds 1.36 electrons, and the two across it 1.36 each on average. These counts move charge from anions to cations, so they compare only between sites with like neighbours, and to about 0.03 electron. In our tests an imbalance of under 0.2 electron followed the gradient poorly.", "At Y1, Y2, Y3, P1, P2 and Se, a coarser mesh of k-points may change the gradient by up to a quarter, or by 0.04 × 10²¹ V/m² where it is small.", "Where the asymmetry is near 1, Vzz's sign and axis say little."]}, "run_times": {"this_property": ["r²SCAN single point with electric field gradients, 2 runs (12 atoms): 11 s (288 k-points) and 24 s (756 k-points) on 16 vCPUs (AMD EPYC).", "r²SCAN single point (12 atoms, 288 k-points): 15 s on 16 vCPUs (AMD EPYC).", "Together these used 13 vCPU-minutes."]}}